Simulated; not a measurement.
{"material": "amorphous Hf₀.₉Sc₀.₁O₁.₉₅ on GaP", "family": "amorphous insulators on silicon, germanium and other cubic channels", "design": {"channel": "GaP", "host": "Hf", "guest": "Sc", "share": 0.1, "nitrogen": 0}, "what": "one cell of amorphous Hf₀.₉Sc₀.₁O₁.₉₅", "formula": "Hf32Sc4O70", "method": "Quenched from the melt with the learned potential PET-MAD, which also gave the vibrations, and relaxed with its cell in r²SCAN (our DFT code). The gap with vibrations is from one snapshot, so its difference from the gap at rest is noisy. A gap is at Γ. It passes over one filled level for every 20 anions, and up to as many empty ones that are spread over fewer than ten atoms. The optical permittivity is from r²SCAN in VASP.", "check_against_measurements": {"summary": "This method failed its check, against internal photoemission from one group on 12 channels and photoemission from seven groups on silicon. Between channels, a change in the insulator's conduction edge over the channel's valence edge was 0.68 eV off (root mean square), where 0.5 was allowed and predicting no change gives 0.70. A change of insulator was 0.69 eV off for electrons, against 0.64, and 0.87 for holes, against 0.92. Without silica, both were about twice as far off as predicting no change. Against internal photoemission, the conduction edges of insulators other than silica lay 0.5 eV too low on silicon, on average, and 0.5 eV too high on germanium. Barriers for holes were 0.7 eV too high on average, and Al₂O₃'s and HfO₂'s on silicon 0.9 to 2.3 eV too high. Nine of the alloy channels weren't compared, SiGe among them. The channel's gap, which the barrier for electrons subtracts, is unchecked, as are the density, the permittivity and the bonds.", "properties": {}}, "caveats": ["By our own rule, a cell is partly crystallised if its cations' strongest Bragg peak is over half a perfect crystal's. Glassy ones have 0.15 to 0.4 of it, and some lie between.", "The hybrid's gaps of these glasses can miss those of real films by about 2 eV either way. Silica's is 9.9 eV against a measured 8.9 (Afanas'ev and Stesmans, 2000)."], "quench_ps": 13.8, "partly_crystallised": false, "density_g_cm3": 8.853, "optical_permittivity_zz": 4.283, "gap_ev": {"r2scan": 4.67, "hse06": 5.823, "dielectric_dependent_pbe0": 6.429, "dielectric_dependent_pbe0_with_vibrations": 5.959}, "cations": {"Hf": {"anions_around": 6.531, "median_bond_angstrom": 2.11}, "Sc": {"anions_around": 6.5, "median_bond_angstrom": 2.146}}, "largest_force_left_ev_angstrom": 0.02, "structure_from_learned_potential": {"lattice_angstrom": [[10.964, 0.0, 0.0], [0.0, 10.964, 0.0], [0.0, 0.0, 10.964]], "sites_fractional": [["O", 0.5283, 0.2908, 0.6452], ["Sc", 0.2765, 0.7113, 0.0202], ["O", 0.0285, 0.4899, 0.6818], ["O", 0.3712, 0.3096, 0.8643], ["Hf", 0.7128, 0.2281, 0.2582], ["Hf", 0.4877, 0.5239, 0.2233], ["Hf", 0.8214, 0.1864, 0.527], ["Hf", 0.5898, 0.714, 0.4352], ["Hf", 0.8573, 0.4669, 0.604], ["Hf", 0.2918, 0.443, 0.7725], ["O", 0.1882, 0.6028, 0.3918], ["O", 0.559, 0.1001, 0.8814], ["O", 0.1219, 0.1261, 0.2448], ["O", 0.404, 0.7512, 0.8991], ["O", 0.9685, 0.5008, 0.4554], ["O", 0.0189, 0.7206, 0.5642], ["O", 0.1303, 0.3407, 0.8563], ["Hf", 0.8282, 0.7589, 0.8465], ["O", 0.1399, 0.8484, 0.0156], ["O", 0.0937, 0.387, 0.1217], ["O", 0.5502, 0.7136, 0.2263], ["O", 0.0367, 0.084, 0.7666], ["O", 0.7174, 0.8652, 0.2251], ["Hf", 0.6451, 0.2368, 0.7792], ["O", 0.0033, 0.2511, 0.5475], ["O", 0.1718, 0.3658, 0.3601], ["O", 0.8199, 0.5899, 0.1211], ["O", 0.6648, 0.4786, 0.6046], ["O", 0.234, 0.5942, 0.6426], ["O", 0.0548, 0.1615, 0.9891], ["O", 0.21, 0.8027, 0.7627], ["O", 0.6054, 0.0841, 0.1947], ["Hf", 0.2907, 0.2288, 0.2909], ["Hf", 0.8635, 0.9619, 0.2658], ["Hf", 0.5838, 0.3744, 0.4672], ["O", 0.978, 0.8357, 0.7608], ["O", 0.139, 0.9332, 0.5076], ["O", 0.5017, 0.5478, 0.4098], ["O", 0.3642, 0.0397, 0.279], ["Hf", 0.1001, 0.101, 0.584], ["O", 0.7941, 0.1535, 0.8824], ["Hf", 0.0868, 0.7711, 0.3952], ["O", 0.9877, 0.659, 0.2735], ["O", 0.8244, 0.3006, 0.6961], ["O", 0.8125, 0.6279, 0.7032], ["O", 0.9756, 0.6418, 0.8992], ["O", 0.9016, 0.386, 0.9435], ["Hf", 0.3728, 0.2049, 0.5866], ["Hf", 0.322, 0.9475, 0.4468], ["O", 0.7877, 0.3727, 0.4488], ["Sc", 0.9988, 0.2241, 0.1543], ["Hf", 0.1992, 0.5061, 0.2301], ["Hf", 0.3732, 0.7272, 0.6973], ["O", 0.4205, 0.2864, 0.421], ["O", 0.6902, 0.1079, 0.6489], ["Hf", 0.0818, 0.6694, 0.7323], ["Hf", 0.879, 0.8556, 0.5865], ["O", 0.6508, 0.1991, 0.4309], ["Hf", 0.4452, 0.9298, 0.9169], ["O", 0.3697, 0.8876, 0.0965], ["O", 0.3396, 0.7913, 0.5362], ["Hf", 0.1426, 0.4697, 0.5157], ["Sc", 0.1222, 0.9355, 0.8466], ["O", 0.2644, 0.3632, 0.6107], ["O", 0.0198, 0.9008, 0.197], ["O", 0.2455, 0.1364, 0.4611], ["Hf", 0.8603, 0.5226, 0.307], ["Hf", 0.2457, 0.197, 0.9298], ["O", 0.7458, 0.8788, 0.7355], ["O", 0.4702, 0.896, 0.7405], ["Hf", 0.7378, 0.424, 0.0315], ["O", 0.2057, 0.5716, 0.8778], ["O", 0.3368, 0.6167, 0.1631], ["Hf", 0.0602, 0.4824, 0.9642], ["Hf", 0.602, 0.9491, 0.6263], ["O", 0.281, 0.018, 0.9082], ["Hf", 0.9553, 0.2282, 0.8396], ["Hf", 0.6211, 0.5734, 0.752], ["Hf", 0.6832, 0.719, 0.0926], ["O", 0.6723, 0.6772, 0.9038], ["O", 0.1214, 0.6111, 0.0889], ["O", 0.8431, 0.0985, 0.1277], ["O", 0.8553, 0.1292, 0.3495], ["Hf", 0.6904, 0.0782, 0.0203], ["O", 0.4403, 0.5502, 0.7586], ["O", 0.9144, 0.0306, 0.5739], ["Hf", 0.205, 0.9754, 0.1627], ["O", 0.8475, 0.3567, 0.1975], ["O", 0.7412, 0.6257, 0.3849], ["O", 0.6117, 0.3852, 0.2766], ["O", 0.662, 0.4129, 0.8555], ["Hf", 0.5143, 0.9236, 0.2168], ["O", 0.3498, 0.3953, 0.211], ["O", 0.5578, 0.707, 0.6235], ["O", 0.2917, 0.172, 0.1004], ["O", 0.5974, 0.5383, 0.0771], ["O", 0.2268, 0.8537, 0.3006], ["O", 0.9207, 0.8582, 0.4058], ["O", 0.4529, 0.0412, 0.5525], ["Sc", 0.9909, 0.741, 0.0989], ["O", 0.5977, 0.9046, 0.0278], ["O", 0.2458, 0.1347, 0.6988], ["O", 0.8379, 0.819, 0.0194], ["O", 0.7072, 0.8579, 0.5059], ["O", 0.6666, 0.2614, 0.0643], ["O", 0.4994, 0.8725, 0.3893]]}, "structure_after_r2scan": {"lattice_angstrom": [[11.055, -0.072, -0.182], [-0.072, 10.598, 0.075], [-0.182, 0.075, 11.228]], "sites_fractional": [["O", 0.5248, 0.2851, 0.6521], ["Sc", 0.2743, 0.7197, 0.019], ["O", 0.0223, 0.4863, 0.6859], ["O", 0.3665, 0.3159, 0.8835], ["Hf", 0.7116, 0.2273, 0.258], ["Hf", 0.4867, 0.526, 0.2199], ["Hf", 0.8209, 0.1851, 0.5252], ["Hf", 0.5931, 0.7122, 0.4318], ["Hf", 0.8563, 0.4742, 0.6017], ["Hf", 0.2898, 0.443, 0.7776], ["O", 0.19, 0.5973, 0.4051], ["O", 0.5671, 0.1013, 0.8827], ["O", 0.1145, 0.1243, 0.2443], ["O", 0.4023, 0.7553, 0.9033], ["O", 0.966, 0.5115, 0.4606], ["O", 0.025, 0.7221, 0.5699], ["O", 0.1283, 0.3431, 0.861], ["Hf", 0.8325, 0.7672, 0.8463], ["O", 0.1368, 0.8618, 0.0139], ["O", 0.1074, 0.3835, 0.1174], ["O", 0.5528, 0.717, 0.2208], ["O", 0.0425, 0.1, 0.7563], ["O", 0.7256, 0.8641, 0.2185], ["Hf", 0.6536, 0.2302, 0.7742], ["O", 0.009, 0.2602, 0.5382], ["O", 0.1625, 0.3648, 0.3586], ["O", 0.8218, 0.6002, 0.1194], ["O", 0.6623, 0.4792, 0.601], ["O", 0.2295, 0.5889, 0.6507], ["O", 0.0547, 0.1538, 0.9891], ["O", 0.2124, 0.8074, 0.7657], ["O", 0.605, 0.0829, 0.1893], ["Hf", 0.2848, 0.2314, 0.2973], ["Hf", 0.8684, 0.9575, 0.2736], ["Hf", 0.5809, 0.3698, 0.4644], ["O", 0.9812, 0.8416, 0.7588], ["O", 0.1329, 0.9322, 0.4882], ["O", 0.5016, 0.5464, 0.4035], ["O", 0.3635, 0.0387, 0.284], ["Hf", 0.099, 0.0972, 0.574], ["O", 0.8005, 0.1475, 0.8859], ["Hf", 0.0874, 0.7643, 0.4], ["O", 0.0033, 0.6411, 0.2674], ["O", 0.831, 0.3002, 0.6948], ["O", 0.8137, 0.6412, 0.691], ["O", 0.9738, 0.6443, 0.8989], ["O", 0.9055, 0.3842, 0.9528], ["Hf", 0.371, 0.1959, 0.5899], ["Hf", 0.32, 0.9455, 0.4451], ["O", 0.7881, 0.3729, 0.4507], ["Sc", 0.9966, 0.2262, 0.148], ["Hf", 0.194, 0.5187, 0.2374], ["Hf", 0.3699, 0.7314, 0.7008], ["O", 0.4166, 0.2878, 0.4307], ["O", 0.694, 0.1057, 0.6452], ["Hf", 0.0823, 0.6705, 0.735], ["Hf", 0.8771, 0.8439, 0.5851], ["O", 0.6504, 0.1943, 0.4284], ["Hf", 0.4447, 0.9396, 0.9147], ["O", 0.365, 0.8961, 0.0939], ["O", 0.3308, 0.791, 0.542], ["Hf", 0.1336, 0.4528, 0.5189], ["Sc", 0.13, 0.9511, 0.8385], ["O", 0.2543, 0.3465, 0.6258], ["O", 0.0181, 0.8926, 0.2032], ["O", 0.2432, 0.1378, 0.4576], ["Hf", 0.8618, 0.5214, 0.3079], ["Hf", 0.2413, 0.2089, 0.9573], ["O", 0.748, 0.881, 0.7303], ["O", 0.4724, 0.9009, 0.7445], ["Hf", 0.738, 0.4312, 0.0221], ["O", 0.2072, 0.575, 0.8811], ["O", 0.334, 0.6236, 0.1653], ["Hf", 0.064, 0.4858, 0.9667], ["Hf", 0.6008, 0.9392, 0.6244], ["O", 0.2868, 0.0382, 0.9061], ["Hf", 0.9568, 0.2319, 0.8386], ["Hf", 0.6212, 0.5755, 0.7443], ["Hf", 0.6797, 0.7251, 0.0864], ["O", 0.6832, 0.668, 0.8986], ["O", 0.1217, 0.619, 0.0866], ["O", 0.8459, 0.1, 0.1349], ["O", 0.8498, 0.1252, 0.3549], ["Hf", 0.6996, 0.0735, 0.0229], ["O", 0.4425, 0.5521, 0.7579], ["O", 0.9174, 0.0254, 0.5698], ["Hf", 0.1995, 0.9725, 0.1674], ["O", 0.85, 0.3587, 0.2027], ["O", 0.7416, 0.625, 0.3786], ["O", 0.6073, 0.3817, 0.2782], ["O", 0.6694, 0.4124, 0.849], ["Hf", 0.506, 0.9234, 0.2163], ["O", 0.3445, 0.4003, 0.2228], ["O", 0.5561, 0.7174, 0.6199], ["O", 0.2901, 0.1695, 0.118], ["O", 0.5968, 0.5377, 0.0775], ["O", 0.2263, 0.8441, 0.3001], ["O", 0.9156, 0.8383, 0.4066], ["O", 0.4592, 0.0374, 0.5446], ["Sc", 0.9851, 0.742, 0.0968], ["O", 0.5924, 0.9016, 0.0284], ["O", 0.2519, 0.0835, 0.6757], ["O", 0.834, 0.8344, 0.0115], ["O", 0.7067, 0.8584, 0.5018], ["O", 0.6751, 0.2636, 0.0631], ["O", 0.4911, 0.8625, 0.3844]]}, "run_times": ["r²SCAN and HSE06 on the channel's crystal in our DFT code (8 atoms): 15 s on 16 vCPUs (AMD EPYC).", "melt, quench and vibrations of the glass with PET-MAD, 6 runs (106 atoms): 2,211 to 2,326 s each on 4 vCPUs (AMD EPYC).", "r²SCAN relaxation of the glass in our DFT code, 6 runs (106 atoms): 157 to 809 s each on 16 vCPUs (AMD EPYC, Intel Xeon).", "levels of the glass in our DFT code, once with HSE06 and twice with dielectric-dependent PBE0, 6 runs (106 atoms): 526 to 819 s each on 16 vCPUs (AMD EPYC, Intel Xeon).", "melt and quench of the insulator on the channel with PET-MAD, 10 runs (218 atoms): 744 to 1,340 s each on 16 vCPUs (AMD EPYC, Intel Xeon).", "r²SCAN relaxation of the stack in our DFT code, 10 runs (218 atoms): 202 to 871 s each on 16 vCPUs (AMD EPYC, Intel Xeon)."]}